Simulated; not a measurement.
{"formula": "CuPt2F12", "space_group": "P-1", "property": "one free layer's structure and bands, and the energy to peel it off the crystal", "method": {"name": "r²SCAN+rVV10", "program": "dft", "known_error": "Layers with moments or a Hubbard U are all but untested against measurement, and in our tests of r²SCAN+rVV10 on others its exfoliation energies lay within the wide scatter of measurements for three crystals and 35% under the one measurement for a fourth, and of gapless layers only graphene has been compared, whose work function it put 0.3 eV too low."}, "notes": ["The layer's values leave out spin–orbit coupling.", "The free layer keeps the order of spins that it has within the crystal, and no other was tried.", "Without a Hubbard U, r²SCAN can turn an insulating oxide or halide with moments into a metal, so the real layer may have a gap.", "The shortest contact between the crystal's layers is F–F.", "The layer was relaxed with about 14 Å of vacuum between its images, keeping its symmetry, and wasn't tested for distortions or unstable vibrations. Its cell is converged to about 0.3% by its stress, with any steps made between relaxations in fixed cells.", "The space group and the ground state are the bulk crystal's, as are the sizes of the errors in the later notes, though their warnings about the method hold for the layer too.", "The remaining notes are on the crystal's structure and ground state.", "Without a U, r²SCAN+rVV10 can turn an insulating oxide or halide with moments into a metal.", "r²SCAN+rVV10 can give a metal moments that are too large, or that the real one lacks, and can choose the wrong order."], "caution": "Some of these results are doubtful; see the notes after them.", "structure": {"free_layer": {"layer_group_in_its_standard_setting": "p-1", "cell": {"a": 4.849, "b": 5.283, "gamma": 116.92}, "columns": ["element", "x", "y", "height_Å", "moment_within_its_sphere_μB"], "atoms": [["Cu", 0.0, 0.0, 0.0, 0.99], ["Pt", 0.6874, 0.368, -1.985, 0.29], ["Pt", 0.3126, 0.632, 1.985, 0.29], ["F", 0.9334, 0.5139, -3.488, 0.12], ["F", 0.3926, 0.0619, -2.921, 0.11], ["F", 0.4824, 0.5864, -2.353, 0.07], ["F", 0.9073, 0.1377, -1.622, 0.1], ["F", 0.0032, 0.6816, -0.954, 0.1], ["F", 0.447, 0.2273, -0.339, 0.1], ["F", 0.553, 0.7727, 0.339, 0.1], ["F", 0.9968, 0.3184, 0.954, 0.1], ["F", 0.0927, 0.8623, 1.622, 0.1], ["F", 0.5176, 0.4136, 2.353, 0.07], ["F", 0.6074, 0.9382, 2.921, 0.11], ["F", 0.0666, 0.4861, 3.488, 0.12]], "relaxed_in": "r²SCAN+rVV10"}, "bulk_crystal": {"cell": {"a": 4.842, "b": 5.283, "c": 8.258, "alpha": 73.67, "beta": 89.55, "gamma": 63.22}, "sites": [["Cu", "1a", 0, 0, 0], ["Pt", "2i", 0.2518, 0.5052, 0.7479], ["F", "2i", 0.0394, 0.2511, 0.4465], ["F", "2i", 0.0355, 0.2492, 0.1231], ["F", "2i", 0.0439, 0.2502, 0.794], ["F", "2i", 0.4468, 0.7469, 0.7033], ["F", "2i", 0.4561, 0.7505, 0.0418], ["F", "2i", 0.4812, 0.7404, 0.3693]], "relaxed_in": "r²SCAN+rVV10", "starting_structure": "a guess, made by putting other elements into another crystal's structure, and relaxing or resizing it with learned potentials"}}, "values": {"exfoliation_energy_meV_per_Å2": 21.1, "exfoliation_energy_meV_per_atom": 32, "layer_band_gap_eV": 0.0, "layer_states_at_fermi_level_per_eV_per_atom": 0.68, "layer_gap_of_one_spin_eV": 3.15, "layer_work_function_eV": 9.44, "layer_magnetic_order": "ferromagnetic", "layer_net_moment_μB_per_formula_unit": 3.0, "layer_thickness_between_outermost_nuclei_Å": 6.98, "layer_strain_when_freed_percent": {"least": -0.1, "greatest": 0.2}, "layer_spacing_in_the_crystal_Å": 7.85, "shortest_contact_between_layers_Å": 2.75}, "ground_state": {"method": "r²SCAN+rVV10", "program": "dft", "energy_above_hull_meV_per_atom": 0, "magnetic_order": "ferromagnetic"}, "notes_on_the_results": {"notes": ["The free layer's work function lies outside the usual range, so it may be wrong.", "The layer is a half-metal, whose Fermi level lies in the gap of one spin."]}, "run_times": {"this_property": ["r²SCAN+rVV10 single point, 8 runs (15 atoms, spin-polarised): from 34 s (132 k-points, cell with vacuum) to 2.4 min (1,188 k-points) on 16 vCPUs (AMD EPYC), summing to 12 min.", "r²SCAN+rVV10 relaxation in a fixed cell, 5 runs (15 atoms, 132 k-points, spin-polarised, cell with vacuum): from 39 s (4 steps) to 86 s (5 steps) on 16 vCPUs (AMD EPYC), summing to 4.7 min.", "r²SCAN+rVV10 single point with band energies, 3 runs (15 atoms, 132 k-points, spin-polarised, cell with vacuum): from 44 s (bands at 30 k-points) to 72 s (bands at 286 k-points) on 16 vCPUs (AMD EPYC), summing to 2.7 min.", "Together these used 5.1 vCPU-hours."]}}